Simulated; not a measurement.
{"formula": "Mg2AuInSe4", "space_group": "I-42m", "property": "band gap under pressure", "method": {"name": "r²SCAN+rVV10, from cells of slightly less and more volume with the shape and atoms relaxed, at 0 K", "program": "dft", "known_error": "In our tests of r²SCAN on nine mostly stiff crystals without moments, the gap's dE/d ln V was on average 1.0 eV from the measured one and its dE/dP 7 meV per GPa, though a soft crystal's error per GPa can be many times that."}, "notes": ["The slopes leave out spin–orbit coupling, which can change them."], "caution": "Some of these results are doubtful; see the notes after them.", "values": {"gap_slope_with_pressure_meV_per_GPa": 53.6, "gap_slope_with_log_volume_eV": -2.97, "least_direct_gap_slope_with_log_volume_eV": -2.97, "hydrostatic_bulk_modulus_GPa": 55.4}, "structure": {"cell": {"a": 6.027, "c": 11.69}, "sites": [["Mg", "4d", 0, 0.5, 0.25], ["Au", "2a", 0, 0, 0], ["In", "2b", 0, 0, 0.5], ["Se", "8i", 0.2478, 0.2478, 0.3719]], "relaxed_in": "r²SCAN+rVV10", "starting_structure": "a calculated one from the Alexandria database"}, "ground_state": {"method": "r²SCAN+rVV10", "program": "dft", "energy_above_hull_meV_per_atom": 84, "band_gap_eV": 1.09, "band_gap_with_spin_orbit_eV": 1.03, "magnetic_order": "none"}, "notes_on_the_results": {"notes": ["With 2% less and more volume (steps of 0.02 in ln V), and the shape and atoms relaxed, the pressure changes by +1.16 and −1.06 GPa, which is a bulk modulus of 55.4 GPa. Each 1% of volume changes a by 0.29% and c by 0.43%.", "The r²SCAN+rVV10 gap changes by +60 meV when squeezed and by −59 meV when stretched, so dE/d ln V is −2.97 eV and dE/dP is 53.6 meV per GPa.", "The gap stays direct, so the least direct gap has nearly the same slope.", "A small strain leads to a lower energy, so the structure may be unstable, and these results are for it with its symmetry kept.", "The remaining notes are on the crystal's structure and ground state.", "At its size, the gap in r²SCAN+rVV10 is typically 20 to 40% too narrow, by our tests, and can be under half the real one."]}, "run_times": {"this_property": ["r²SCAN+rVV10 relaxation in a fixed cell, 7 runs (8 atoms, 200 k-points): from 5 s (1 step) to 13 s (3 steps) on 16 vCPUs (AMD EPYC), summing to 64 s.", "r²SCAN+rVV10 single point with band energies, 3 runs (8 atoms, 75 k-points, bands at 37 k-points): 15 to 17 s each on 4 vCPUs (AMD EPYC), summing to 47 s.", "Together these used 20 vCPU-minutes."]}}